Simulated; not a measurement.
{"fragment": "CH3F", "formula": "CH3F", "face": "CoAl(110)", "about": "Part of a network of reactions for the thermal atomic layer deposition of CoAl on itself. The slab was cut from the crystal at rev-vdW-DF2's lattice (a = 2.839 Å), and is 6.2 Å thick, with its lowest 50% of atoms held and Al and Co outermost. It's the face that NiAl and RhAl have lowest in rev-vdW-DF2, and its surface energy is 5% above that of CoAl's own lowest, (210), at the middle of the film's range of chemical potentials. In rev-vdW-DF2's tests of this slab with Cl, CO and an adatom, a finer k-mesh than the energies' moved an energy of adsorption by up to 0.02 eV (0.8%), a wider cell (where the site was the same) by 0.006 eV (0.3%), and more held layers by 0.04 eV (1.9%), where the percentages are of those energies' mean size. The clean slab has no moment in rev-vdW-DF2, but r²SCAN+rVV10 has a magnetic state that is 41 meV an atom lower, which isn't used.", "method": "Plane-wave PAW DFT. rev-vdW-DF2 made the structures and vibrations, from starts that learned potentials proposed, and r²SCAN+rVV10, optB88-vdW and RPBE are single points on those structures. optB88-vdW is close kin to rev-vdW-DF2, so their agreement shows little, and RPBE has no dispersion, so it binds large fragments too weakly. A star marks what is adsorbed. Each fragment is alone in its cell on a clean face, where a film that grows is crowded and rough. Energies are electronic, with no zero-point energy unless they say so. The slab is Al32Co32, with its lowest 32 atoms held, in a cell of 0.91 nm² by 25 Å, with a dipole correction. Its k-mesh is 2×2 shifted for structures and 3×3 shifted for energies, which are extrapolated from a Gaussian smearing of 0.2 eV. Each energy had a search for lower electronic states. rev-vdW-DF2's also tested for a magnet, and the other methods have spin only where it found one. Free molecules and solids were relaxed in rev-vdW-DF2 too, in cells and meshes of their own, and each method has one cutoff for them and the slab. Atoms count as bonded within 1.22 times the sum of their covalent radii plus 0.1 Å, and hollows of different stacking aren't told apart. Wavenumbers are with the slab held still, so by the reduced mass the stretch of a bond to one of its atoms is too low, by up to about half where that atom is much the lighter.", "search": "The learned potential PET-MAD relaxed 40 starts, which were made by docking it at random sites. It then tried 16 changes to the lowest. Another learned potential relaxed 96 more starts. DFT relaxed 5 of the proposed structures.", "known_errors": ["Against 9 binding energies of H, O and small molecules on Ru, Rh and Ir, derived from measurements, the mean absolute error was 0.33 eV (29% of the mean size) in rev-vdW-DF2, 0.49 (43%) in r²SCAN+rVV10, 0.33 (29%) in optB88-vdW and 0.29 (25%) in RPBE. In rev-vdW-DF2, all of them were too strong. RPBE's error is mostly that of NH₃ and two alkanes, which it binds too weakly or not at all. In rev-vdW-DF2, 7 differences between them of over 0.2 eV (0.61 on average) were 25% off, and 100% had the right sign. So rev-vdW-DF2 missed our pass mark (0.2 eV and 25%, with differences under 50% off and 85% right in sign). Trends between faces are barely tested. No measured case had a halogen, a precursor or a large ligand, or was on Mo or a compound.", "A random 75 early fragments were searched again, about three times as hard and from another seed. In rev-vdW-DF2 that found a state over 0.1 eV lower (3% of a mean formation energy) in 6 of them, by at most 0.8 eV. The larger ones among them had had about 50 to 65 starts on PET-MAD, where later ones have 112."], "adsorption_energy_eV": {"reaction": "CH3F(g) → CH3F*", "rev-vdW-DF2": -0.22, "r²SCAN+rVV10": -0.24, "optB88-vdW": -0.27, "RPBE": 0.1, "range": "0.37 eV, 178% of their mean size (0.05 eV without RPBE)", "signs": "differ, but only by RPBE's"}, "formation_energy_eV": {"reaction": "CH4(g) + HF(g) → CH3F* + H2(g)", "rev-vdW-DF2": 0.89, "r²SCAN+rVV10": 0.96, "optB88-vdW": 0.81, "RPBE": 1.3, "range": "0.49 eV, 49% of their mean size (0.15 eV without RPBE)", "signs": "agree"}, "desorption": {"about": "Whole, by detailed balance with an ideal gas, assuming that every collision sticks with no barrier, on 15 sites a nm². It may react sooner. The adsorbate's atoms vibrate harmonically on a rigid slab, with imaginary modes and those under 50 cm⁻¹ raised to that, which understates the entropy of what is loosely bound.", "°C": [200, 300, 400], "rev-vdW-DF2_zero_point_change_on_adsorbing_eV": 0.02, "free_energy_of_adsorption_at_10_Pa_eV": {"rev-vdW-DF2": [0.77, 0.96, 1.15], "r²SCAN+rVV10": [0.75, 0.94, 1.13], "optB88-vdW": [0.72, 0.91, 1.1]}, "log10_rate_constant_per_s": {"rev-vdW-DF2": [12.4, 12.6, 12.7], "r²SCAN+rVV10": [12.1, 12.4, 12.5], "optB88-vdW": [11.9, 12.1, 12.3], "range": [0.5, 0.5, 0.4]}, "unbound_at_this_structure_or_too_weakly_bound_for_a_rate_in": ["RPBE"]}, "in_rev-vdW-DF2": {"bonded": "no bond to the slab", "bonds_to_the_slab_Å": "none, and the nearest contact is 2.50 Å", "own_bonds_Å": {"C1–H2": 1.1, "C1–H3": 1.1, "C1–H4": 1.1, "C1–F5": 1.42}, "bader_charge_e": -0.07, "bader_charges_e": {"C1": 0.5, "H2": 0.04, "H3": 0.04, "H4": 0.04, "F5": -0.69}, "work_function_eV": {"clean": 5.0, "with_it": 4.38}, "largest_move_of_a_slab_atom_Å": 0.07, "wavenumbers_cm-1": "23 52 57 62 94 129 936 1142 1144 1412 1426 1433 2950 3041 3057", "poses_and_their_eV_above_it_on_the_structures_mesh": [["no bond to the slab", 0.0], ["no bond to the slab", 0.05]], "structure_Å": "C1 0.00 0.00 3.32; H2 -0.06 -1.06 3.05; H3 0.98 0.42 3.04; H4 -0.22 0.16 4.38; F5 -1.00 0.69 2.58"}, "run_times": ["a search for a fragment's poses with the learned potential PET-MAD (69 atoms): 112 s on 16 vCPUs (AMD EPYC).", "relaxations with a learned potential, and not DFT (69 atoms): 8 s on one shared H100.", "rev-vdW-DF2 relaxation of a slab, 6 runs (64 to 69 atoms): 17 to 234 s each on 16 vCPUs (AMD EPYC).", "rev-vdW-DF2 single point on a slab, with a search for lower electronic states, 3 runs (64 to 69 atoms): 11 to 347 s each on 16 vCPUs (AMD EPYC).", "r²SCAN+rVV10 single point on a slab, with a search for lower electronic states, 2 runs (64 to 69 atoms): 66 to 79 s each on 16 vCPUs (AMD EPYC).", "optB88-vdW single point on a slab, with a search for lower electronic states, 2 runs (64 to 69 atoms): 23 to 87 s each on 16 vCPUs (AMD EPYC, Intel Xeon).", "RPBE single point on a slab, with a search for lower electronic states, 2 runs (64 to 69 atoms): 18 to 123 s each on 16 vCPUs (AMD EPYC, Intel Xeon).", "rev-vdW-DF2 force constants of an adsorbate by finite differences in the DFT code (69 atoms): 298 s on 16 vCPUs (AMD EPYC)."]}